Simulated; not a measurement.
{"formula": "CePaVO6", "space_group": "P-31c", "property": "band gap", "method": {"name": "HSE06, without phonons or spin–orbit coupling", "program": "dft", "known_error": "In our tests on 44 magnetic insulators of 3d metals, HSE06 missed the measured gap, mostly an edge of absorption, by 0.7 eV on average, and was usually too wide."}, "notes": ["Spin–orbit coupling, which is left out, may narrow this gap, as it does those of UO₃'s forms by 0.4 to 1.0 eV (Wei et al., 2025).", "Without it, HSE06's gaps for four of those are 0.3 to 1.3 eV wider than the measured ones.", "HSE06 can hold up moments and open a false gap in a compound that is really a metal, as many with one d electron or a mixed valence are.", "HSE06 with spin–orbit coupling isn't set up here for magnets.", "The remaining notes are on the crystal's structure and ground state.", "Few compounds of Pa have been made, so a missing competing phase is likelier than usual.", "r²SCAN leaves the 4f electron of trivalent Ce at the Fermi level, which can make an insulator a metal. A partly filled 4f shell has several states in r²SCAN, and a calculation can end in one that is up to 0.1 eV per atom above the lowest.", "Without a U, r²SCAN can turn an insulating oxide or halide with moments into a metal.", "r²SCAN can give a metal moments that are too large, or that the real one lacks, and can choose the wrong order."], "caution": "The crystal's structure or ground state is in some doubt; see the notes after the results.", "values": {"band_gap_eV": 1.62, "gap_type": "direct", "valence_top_at": "M", "conduction_bottom_at": "M", "least_direct_gap_eV": 1.62, "band_gap_with_spin_orbit_eV": null}, "structure": {"cell": {"a": 5.462, "c": 9.855}, "sites": [["Ce", "2b", 0, 0, 0], ["Pa", "2c", "1/3", "2/3", 0.25], ["V", "2d", "2/3", "1/3", 0.25], ["O", "12i", 0.0292, 0.3706, 0.6404]], "relaxed_in": "r²SCAN", "starting_structure": "a calculated one from the Alexandria database"}, "ground_state": {"method": "r²SCAN", "program": "dft", "energy_above_hull_meV_per_atom": 156, "band_gap_eV": 0.0, "band_gap_with_spin_orbit_eV": 0.0, "magnetic_order": "ferromagnetic", "kind_of_order_is_decided_in_this_method": false}, "notes_on_the_results": {"notes": ["Both edges belong to the majority spin.", "The valence bands are as high at Γ, to within 0.01 eV.", "The structure was relaxed as a metal's, since r²SCAN leaves it no gap.", "The remaining notes are on the crystal's structure and ground state.", "The magnetic order is undecided, since the lowest states are too close to rank with confidence.", "A distortion to a lower symmetry strains the crystal by up to 0.9% and shifts atoms by up to 0.05 Å, which is averaged out in the structure that is given."]}, "run_times": {"this_property": ["HSE06 single point with band energies (18 atoms, 75 k-points, bands at 9 k-points, spin-polarised): 35 min on 16 vCPUs (Intel Xeon)."]}}